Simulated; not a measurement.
{"formula": "BaZrO3", "space_group": "Pm-3m", "property": "the band gap in LAK, TASK, mTASK or HLE17, semilocal stand-ins for a hybrid", "method": {"name": "a meta-GGA made for gaps, starting from the crystal as relaxed in r²SCAN", "program": "VASP 6.6.1", "settings": {"functional": "LAK"}, "run_in": "LAK", "in_general": "Each meta-GGA is self-consistent on the ground state's structure and magnetic order, without spin–orbit coupling. In our tests against measured gaps, mean errors for s–p semiconductors and wide-gap insulators were: TASK +0.1 and −0.5 eV, mTASK +0.4 and +0.5, LAK −0.2 and −2.4, HLE17 −0.3 and −1.7, and r²SCAN −0.6 and −2.5. All were low for oxides with empty d shells, and TASK averaged −0.7 in oxides and fluorides. VASP gives the levels, and our own scripts find the band edges. Any check in GPAW calls Libxc through a wrapper of our own for LAK and HLE17, and makes some of its PAW files afresh."}, "values": {"band_gap_in_LAK_in_eV": 3.89, "excess_of_the_least_direct_gap_over_the_band_gap_in_LAK_in_eV": 0.25}, "structure": {"cell": {"a": 4.205}, "sites": [["Ba", "1a", 0, 0, 0], ["Zr", "1b", 0.5, 0.5, 0.5], ["O", "3c", 0, 0.5, 0.5]], "relaxed_in": "r²SCAN", "starting_structure": "a measured one from the Crystallography Open Database"}, "notes_on_the_results": {"notes": ["Band gap in LAK, by VASP, on the structure that r²SCAN gave: 3.89 eV, indirect, from R to Γ. The least direct gap is 4.13 eV, at Γ.", "Band gap in r²SCAN itself, by our DFT code in the ground state: 3.73 eV, indirect, from R to Γ."]}, "run_times": {"this_calculation": ["VASP, LAK ground state and band-edge search (5 atoms, 128 k-points): 52 s on 16 vCPUs (Intel Xeon)."]}}